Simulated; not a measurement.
{"what": "The passage of one Ga atom through monolayer 1H-MoSe₂ with two neighbouring empty Se columns.", "series": ["Metals through monolayer 1H-MoSe₂ with two neighbouring empty Se columns (the metal changes)", "Ga through openings in monolayer 1H-MoSe₂ (the opening changes)"], "method": "Plane-wave PAW DFT in our DFT code, with a smooth cutoff about 450 eV, Gaussian smearing of 0.01 eV, a dipole correction and a search for lower electronic states at each minimum and top. Structures, and every value that names no other method, are from r²SCAN+rVV10 on Γ alone, at its own lattice constant. The values of HSE06+rVV10, rev-vdW-DF2, RPBE are single points at those structures, and not their own minima or saddles. HSE06's rVV10 has our DFT code's own fitted damping. RPBE has no dispersion. Each value under energies includes the change that r²SCAN+rVV10 gave on a Γ-centred 3×3 k-mesh. The periodic cell is neutral, with one guest, and the sheet free-standing, with no substrate, metal film or field. Energies are static, with no zero-point or thermal terms, and with collinear spin and no spin–orbit coupling.", "search": "The learned potential PET-MAD-S 1.6 proposed the structures: it dropped the atom on up to ten spots of each face (or of one, where they're alike) and put it at 16 random places in the sheet, all within 3.1 Å of the defect's middle, and relaxed 7 ways through, of which 1 had its minima relaxed in DFT. The minima and tops given here were then relaxed in r²SCAN+rVV10, with every atom free and the cell fixed, the tops by a climbing elastic band. The atom was also dropped into the widest channel in r²SCAN+rVV10 itself. The path is the lowest over all those hops, which may be joined through copies by symmetry. Hops that looked far lower than the highest weren't climbed. No path was tried on which the atom stays behind in place of one of the sheet's, so a lower route may exist.", "lab_check": "The barriers are unchecked, as we found no measured one for a metal's passage through a known opening. Against related measurements, mostly on supported sheets or bulk crystals, r²SCAN+rVV10 missed two of our marks. Taking a top under the free atom's energy plus 0.3 eV as passable, it gave 4 of 5 reported outcomes (3 of them inferred with DFT's help), but not the only one that was blocked, Au at bilayer silica. For K on graphene it gave a binding 46% (0.46 eV) stronger, and a height just over 7% lower, than those on graphite, against marks of 25% and 7%. It met our marks on 6 bond lengths in graphene's holes (1.2% off on average; 4 are EXAFS fits of N-doped carbon powders) and on adatoms' sites and magnetism (5 of 6 right, but not Co's site).", "known_errors": "The search can miss a lower path or minimum. A second one, with other random starts and twice the effort, moved 5 of 58 random cases' barriers by over 0.1 eV: one down by 0.4 eV (53%), and four up by 8 to 14%. Another learned potential led DFT to a barrier over 0.1 eV lower in 2 of 27 (by 4 to 5%), and to such a deeper minimum in 1 of 28 (by 7% of its binding). Cells about twice as large moved 10 barriers by 0.05 eV on average (1.5% of their mean, but 45% of the smallest), and their binding energies by up to 7%, though the cases that depend most on the k-mesh weren't among them. In 4 cases VASP, on the same structures, differed by up to 0.02 eV in the barrier (at most 8%) and up to 0.13 eV in the binding energy (29% of that one).", "definitions": "A minimum counts if the guest has pulled none of the sheet's atoms from its place and lies within 3.9 Å of the defect's axis, or else only where no other was found. A landing is the lowest such one that an atom dropped from that side relaxed into, which can lie within the sheet, or at which the proposed paths stopped at over 2.2 Å from the middle on that side, if the way from there has the same top. A barrier is the path's top over that landing, so it leaves out the energy to get away again afterwards. The binding energy is the free atom's and the empty sheet's, less that of the deepest minimum that counts, which needn't lie on the path. A height is over the sheet's middle plane, as that lies about the atom. The solid metal is α-Ga.", "empty_sheet": {"cell": "Mo27Se50", "unstrained_lattice_constant_A": 3.304, "faces_are_alike": true, "widest_straight_channel_radius_to_the_nuclei_A": 2.0, "cell_moment_muB": {"r²SCAN+rVV10": 0.0, "HSE06+rVV10": 0.0, "rev-vdW-DF2": 0.0, "RPBE": 0.0}, "highest_filled_and_lowest_empty_level_from_the_upper_vacuum_eV": {"r²SCAN+rVV10": [-5.41, -4.77], "HSE06+rVV10": [-5.7, -4.52]}, "about": "This is the lowest form that was found from starts near the plain cut. One whose atoms have hopped to other sites could be lower.", "largest_move_as_the_opening_relaxed_A": 1.86}, "free_atom_moment_muB": {"r²SCAN+rVV10": 1.0, "HSE06+rVV10": 1.0, "rev-vdW-DF2": 1.0, "RPBE": 1.0}, "outcome": "In r²SCAN+rVV10 the opening holds the atom 2.1 eV more tightly than the perfect sheet does, so getting away costs more than passing.", "energies": {"barrier_from_above_eV": {"r²SCAN+rVV10": 0.12, "HSE06+rVV10": 0.08, "rev-vdW-DF2": 0.15, "RPBE": 0.2}, "binding_energy_eV": {"r²SCAN+rVV10": 3.31, "HSE06+rVV10": 3.61, "rev-vdW-DF2": 2.97, "RPBE": 2.24}, "top_over_the_free_atom_eV": {"r²SCAN+rVV10": -3.19, "HSE06+rVV10": -3.53, "rev-vdW-DF2": -2.82, "RPBE": -2.04}, "deepest_minimum_over_the_solid_metal_eV": {"r²SCAN+rVV10": -0.28}, "top_over_the_solid_metal_eV": {"r²SCAN+rVV10": -0.16}, "deepest_minimum_over_an_adatom_on_the_perfect_sheet_eV": {"r²SCAN+rVV10": -2.07, "HSE06+rVV10": -2.27, "rev-vdW-DF2": -1.85, "RPBE": -1.66}, "top_over_an_adatom_on_the_perfect_sheet_eV": {"r²SCAN+rVV10": -1.94, "HSE06+rVV10": -2.18, "rev-vdW-DF2": -1.7, "RPBE": -1.46}}, "agreement": {"barrier_from_above": "The 4 functionals span 0.12 eV (100% of r²SCAN+rVV10's value), and agree on the sign.", "binding_energy": "The 4 functionals span 1.37 eV (41% of r²SCAN+rVV10's value), and agree on the sign.", "top_over_the_free_atom": "The 4 functionals span 1.49 eV (47% of r²SCAN+rVV10's value), and agree on the sign."}, "landing_from_above": {"height_A": 0.88, "nearest_neighbours_A": {"Mo": [2.39, 2.66, 2.81], "Se": [2.49]}, "guest_hirshfeld_moment_muB": 0.06, "guest_bader_charge_e": 0.34, "largest_move_of_a_sheet_atom_A": 0.35, "cell_moment_muB": {"r²SCAN+rVV10": 1.0, "HSE06+rVV10": 1.0, "rev-vdW-DF2": 1.0, "RPBE": 1.0}, "highest_filled_and_lowest_empty_level_from_the_upper_vacuum_eV": {"r²SCAN+rVV10": [-5.26, -4.73], "HSE06+rVV10": [-5.5, -4.59]}}, "top_of_the_path": {"height_A": -0.0, "nearest_neighbours_A": {"Mo": [2.38, 2.56, 2.67]}, "guest_hirshfeld_moment_muB": 0.08, "guest_bader_charge_e": 0.32, "largest_move_of_a_sheet_atom_A": 0.45, "cell_moment_muB": {"r²SCAN+rVV10": 1.0, "HSE06+rVV10": 1.0, "rev-vdW-DF2": 1.0, "RPBE": 1.0}, "highest_filled_and_lowest_empty_level_from_the_upper_vacuum_eV": {"r²SCAN+rVV10": [-5.31, -4.8], "HSE06+rVV10": [-5.56, -4.68]}, "energy_of_bending_the_sheet_alone_eV": 0.52}, "path": {"about": "From above to below, in r²SCAN+rVV10, without the finer mesh. Energies count from the landing from above, and the images' include the smearing's entropy.", "steps": [{"minimum_eV": 0.0, "height_A": 0.88, "nearest_neighbours_A": {"Mo": [2.39, 2.66, 2.81], "Se": [2.49]}}, {"hop": "climbed", "top_eV": 0.14, "images_height_A": [0.88, 0.52, -0.0, -0.49, -0.88], "images_eV": [0.0, 0.05, 0.14, 0.06, 0.0], "images_cell_moment_muB": [1.0, 1.0, 1.0, 1.0, 1.0]}, {"minimum_eV": 0.0, "height_A": -0.88, "nearest_neighbours_A": {"Mo": [2.39, 2.66, 2.81], "Se": [2.49]}}], "crosses_this_far_from_the_axis_A": 2.9}, "structures": {"about": "Cartesian positions in Å, from r²SCAN+rVV10, of the guest and of 24 of the sheet's atoms about its way.", "cell": [[14.866, 8.583, 0.0], [-14.866, 8.583, 0.0], [0.0, 0.0, 17.0]], "empty": ["Mo 4.09 -3.28 0.00", "Mo 2.14 -0.85 0.00", "Se 3.93 -1.35 1.68", "Se 3.93 -1.35 -1.68", "Mo 5.65 -0.39 0.00", "Mo -0.38 -0.86 0.00", "Mo -2.23 2.57 0.00", "Se -2.41 4.35 1.70", "Se -2.41 4.35 -1.70", "Mo 0.11 2.32 0.00", "Se 0.83 0.56 1.72", "Se 0.83 0.56 -1.72", "Mo -0.78 5.26 0.00", "Se 0.81 4.11 1.64", "Se 0.81 4.11 -1.64", "Mo 4.16 2.47 0.00", "Se 5.73 1.48 1.66", "Se 5.73 1.48 -1.66", "Mo 2.55 5.16 0.00", "Se 4.18 4.30 1.67", "Se 4.18 4.30 -1.67", "Mo 0.88 -3.24 0.00", "Se -2.21 -1.35 1.67", "Se -2.21 -1.35 -1.67"], "landing_from_above": ["Ga 2.44 1.77 0.93", "Mo 4.07 -3.26 0.00", "Mo 2.08 -0.88 0.06", "Se 3.95 -1.34 1.69", "Se 3.89 -1.30 -1.63", "Mo 5.68 -0.38 0.00", "Mo -0.46 -0.92 0.01", "Mo -2.32 2.59 0.00", "Se -2.46 4.38 1.71", "Se -2.43 4.37 -1.71", "Mo -0.03 2.30 0.08", "Se 0.57 0.43 1.89", "Se 0.74 0.54 -1.64", "Mo -0.80 5.26 0.01", "Se 0.78 4.12 1.70", "Se 0.79 4.05 -1.58", "Mo 4.48 2.61 0.02", "Se 5.90 1.46 1.71", "Se 5.86 1.47 -1.70", "Mo 2.55 5.12 0.01", "Se 4.25 4.41 1.73", "Se 4.20 4.36 -1.71", "Mo 0.85 -3.27 0.00", "Se -2.29 -1.40 1.67", "Se -2.24 -1.39 -1.69"], "top_of_the_path": ["Ga 2.39 1.70 0.00", "Mo 4.07 -3.28 0.00", "Mo 2.09 -0.96 0.00", "Se 3.92 -1.34 1.67", "Se 3.93 -1.34 -1.67", "Mo 5.68 -0.38 0.00", "Mo -0.46 -0.93 0.00", "Mo -2.37 2.62 0.00", "Se -2.47 4.39 1.71", "Se -2.47 4.39 -1.71", "Mo -0.09 2.34 0.00", "Se 0.71 0.50 1.72", "Se 0.71 0.50 -1.72", "Mo -0.83 5.27 0.00", "Se 0.74 4.09 1.64", "Se 0.74 4.09 -1.64", "Mo 4.58 2.65 0.00", "Se 5.90 1.46 1.72", "Se 5.90 1.46 -1.72", "Mo 2.54 5.11 0.00", "Se 4.22 4.39 1.73", "Se 4.22 4.39 -1.73", "Mo 0.86 -3.29 0.00", "Se -2.26 -1.39 1.68", "Se -2.26 -1.39 -1.68"]}, "run_times": ["relaxation with r²SCAN+rVV10 in our DFT code (3 atoms): 7 s on 8 vCPUs (AMD EPYC).", "starting structures, relaxed by the learned potential PET-MAD-S 1.6 (77 atoms): 75 s on 4 vCPUs (AMD EPYC).", "r²SCAN+rVV10 relaxations in our DFT code, with searches for lower electronic states, 24 runs (77 to 78 atoms): 185 to 1,369 s each on 16 vCPUs (AMD EPYC, Intel Xeon).", "a search for resting places and paths, by the learned potential PET-MAD-S 1.6 (78 atoms): 927 s on 8 vCPUs (AMD EPYC).", "r²SCAN+rVV10 climbing elastic band in our DFT code, with a search for lower electronic states at its top, 2 runs (78 atoms): 1,001 to 1,060 s each on 16 vCPUs (AMD EPYC, Intel Xeon).", "single points in our DFT code, with searches for lower electronic states, by r²SCAN+rVV10, rev-vdW-DF2, RPBE, 4 runs (1 to 78 atoms): 396 to 888 s each on 16 vCPUs (AMD EPYC, Intel Xeon).", "HSE06+rVV10 single point in our DFT code, started from r²SCAN+rVV10's, with searches for lower electronic states, 2 runs (78 atoms): 43 s each on one H100.", "single points in our DFT code, with searches for lower electronic states, by r²SCAN+rVV10 (77 atoms): 1,001 s on 16 vCPUs (Intel Xeon).", "HSE06+rVV10 single point in our DFT code, started from r²SCAN+rVV10's, with searches for lower electronic states, 2 runs (1 to 77 atoms): 32 to 102 s each on one H200.", "r²SCAN+rVV10 relaxation of the solid metal in our DFT code (4 atoms): 25 s on 8 vCPUs (AMD EPYC)."]}